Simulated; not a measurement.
{"formula": "Pd3Se2", "space_group": "R32", "property": "surface energy and work function", "of": {"face": "(1 1 -2 0)", "terminations": ["2 Se, with 2 Pd at 0.81 Å beneath it as cut", "Pd, with 2 Pd at 0.80 Å beneath it as cut"]}, "method": {"name": "r²SCAN on a slab", "program": "dft", "known_error": "In our r²SCAN tests, work functions were 0.2 eV too low on average and up to 0.7 (37 faces of 16 crystals), and five elements' mean surface energies within 21% of measurement; compounds' are untested."}, "notes": ["The surface stress is rough: in our test on one face of a metal, it went from 0.8 to 1.9 N/m with the mesh and the thickness.", "The cut breaks 13.7 Pd–Se (2.54 to 2.56 Å) and 6.8 Pd–Pd (2.80 Å) bonds per nm², for the two new faces together.", "The slab's two sides differ, so its energy and stress are their means, and any pair of numbers is in the order of the terminations.", "The slab is bare and stoichiometric. A learned potential (PET-OMat) chose its cut and starting positions, from which r²SCAN relaxed it, with its middle held. A reconstruction may have been missed, and no other thickness was tried."], "caution": "The crystal's structure or ground state is in some doubt; see the notes after the results.", "structure": {"cell": {"a": 6.458, "c": 7.854}, "sites": [["Pd", "9d", 0.2504, 0, 0], ["Se", "6c", 0, 0, 0.2528]], "relaxed_in": "r²SCAN", "starting_structure": "a calculated one from the Open Quantum Materials Database", "slab": {"atoms": 25, "thickness_A": 16.1, "surface_cell": {"a": 4.56, "b": 6.43, "gamma": 90.4}}}, "values": {"mean_surface_energy_J_per_m2": 0.77, "work_function_eV": [5.47, 4.62], "mean_tensile_surface_stress_averaged_over_directions_N_per_m": 0.3, "outer_atoms_move_out_from_slab_middle_A": [{"Se": -0.06}, {"Pd": -0.23}]}, "ground_state": {"method": "r²SCAN", "program": "dft", "energy_above_hull_meV_per_atom": 16, "magnetic_order": "none"}, "notes_on_the_results": {"notes": ["Another cut of this face gives 0.8 J/m², as the mean of its two sides.", "The remaining notes are on the crystal's structure and ground state.", "Learned potentials relaxed some other structures of this formula and put them higher, and DFT didn't calculate them, so one may still be lower."]}, "run_times": {"this_property": ["The learned potential PET-OMat, first guess at the structure, which DFT may not use (5 atoms): 7 s on 4 vCPUs (AMD EPYC).", "The learned potential PET-OMat, screening and relaxations of candidate slabs, 3 runs (at most 112 atoms): from 39 s (1 face) to 4.2 min (12 faces) on 16 vCPUs, summing to 6.1 min.", "r²SCAN relaxation in a fixed cell, 2 runs (cell with vacuum): 4 s (15 atoms, 64 k-points, 4 steps) and 9 s (50 atoms, 24 k-points, 6 steps) on one H100 GPU.", "r²SCAN single point, 3 runs: from 63 s (5 atoms, 2,160 k-points) to 2.9 min (10 atoms, 1,260 k-points) on 4 vCPUs (Intel Xeon 6975P-C), summing to 5.2 min.", "r²SCAN single point (50 atoms, 60 k-points, cell with vacuum): 10 s on one H100 GPU.", "r²SCAN relaxation in a fixed cell, 3 runs (cell with vacuum): from 55 s (25 atoms, 48 k-points, 4 steps) to 3.6 min (50 atoms, 24 k-points, 7 steps) on 16 vCPUs (AMD EPYC), summing to 5.6 min.", "r²SCAN single point, 4 runs: from 48 s (25 atoms, 108 k-points, cell with vacuum) to 4.0 min (50 atoms, 60 k-points, cell with vacuum) on 16 vCPUs (AMD EPYC), summing to 7.5 min.", "r²SCAN single point, 2 runs (5 atoms, 2,268 k-points): 2.2 min each on 4 vCPUs (AMD EPYC).", "Together these used 5.8 vCPU-hours and 22 s of an H100.", "These runs were for 5 cuts of its faces together."]}}